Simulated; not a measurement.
{"formula": "Sr2Ca6Pd", "space_group": "Fm-3m", "property": "optical response and colour of a metal", "method": {"name": "r²SCAN", "program": "dft", "known_error": "In our tests on 21 metals, its reflectance near 633 nm missed the measured one by 4 percentage points in the median, but by 19 to 28 in copper, TiN and AuAl₂, and in an earlier test by 38 in VN."}, "notes": ["The spectrum is that of independent particles, without local fields or spin–orbit coupling. The free electrons' damping isn't calculated, but taken as 0.1 eV. The transitions between bands are smeared by 0.1 eV, and their lifetimes, which would smooth peaks and dips, are left out.", "A reflectance is a flat surface's at normal incidence, and the colour is that of its mirror reflection in daylight. They and ε are means over polarisations. The film is free-standing and has that mean ε, and the sunlight is AM1.5G. The sphere is far smaller than the wavelength, and a value for a range is a mean over photon energy.", "These are the figures of the magnetic order that is given, and can change much with that order. The plasma energy and colour can be far off if the moments are false.", "The lowest plasmon is taken as the first energy at which ε₁ rises through zero with an ε₂ under 2, or under 5 if that zero is sharp. The strongest peak of energy loss can lie far higher.", "The remaining notes are on the crystal's structure and ground state.", "r²SCAN can give a metal moments that are too large, or that the real one lacks, and can choose the wrong order."], "structure": {"cell": {"a": 11.473}, "sites": [["Sr", "8c", 0.25, 0.25, 0.25], ["Ca", "24e", 0.2486, 0, 0], ["Pd", "4a", 0, 0, 0]], "relaxed_in": "r²SCAN", "starting_structure": "a calculated one from the Alexandria database"}, "values": {"unscreened_plasma_energy_of_free_electrons_eV": 3.13, "lowest_plasmon_eV": 4.33, "interband_onset_eV": null, "width_of_clear_window_above_plasmon_eV": 0.0, "reflectance_percent": {"450 nm": 59, "550 nm": 72, "633 nm": 73, "650 nm": 73}, "permittivity_at_633_nm": {"ε1": -9.0, "ε2": 5.5}, "interband_ε2": {"0.5 eV": 63, "0.75 eV": 36, "1 eV": 22, "1.25 eV": 15, "1.5 eV": 11, "2 eV": 5.0, "3 eV": 2.4, "5 eV": 2.2}, "plasmonic_quality_−ε1/ε2_at_633_nm": 1.6, "colour_CIELAB": {"L*": 88, "a*": -3, "b*": 11, "C*": 11}, "sunlight_absorbed_by_an_opaque_piece_percent": 30, "daylight_through_a_10_nm_film_percent": 61, "absorption_of_a_small_sphere_in_water_um2_per_um3": {"400 to 700 nm": 70, "700 to 1350 nm": 6.8}, "mean_interband_ε2_from_800_to_2500_nm": 26}, "ground_state": {"method": "r²SCAN", "program": "dft", "energy_above_hull_meV_per_atom": 15, "magnetic_order": "ferromagnetic"}, "notes_on_the_results": {"notes": ["With the transitions between bands, the lowest plasmon lies at 4.33 eV, where the mean ε₁ rises through zero and ε₂, with the free electrons' part, is 1.2.", "Up to 8 eV, the mean ε₂ of the transitions between bands has local peaks of 2.7 at 5.8 eV and 1.2 at 7.8 eV. It is already over 1 at 0.3 eV, the lowest energy that is looked at, so no onset is given. It is over 1 at the plasmon, so no clear window, in which it would stay under 1, opens there.", "Between 0.5 and 5 eV, a small sphere of it in water absorbs with its most prominent peak at 2.68 eV, where its cross-section for each volume is 134 μm² per μm³ and ε is −3.3 + 2.1i. The sphere's plasmon needs ε₁ near −3.5 and a small ε₂."]}, "run_times": {"this_property": ["r²SCAN single point with independent-particle optics (9 atoms, 6×6×6 k-mesh, 197 bands, k·p interpolation between the k-points, spin-polarised): 3.4 min on 4 vCPUs (AMD EPYC)."]}}